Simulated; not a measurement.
{"formula": "Fr3Cu2Br7", "space_group": "I4/mmm", "property": "optical response and colour of a metal", "method": {"name": "r²SCAN+rVV10", "program": "dft", "known_error": "In our tests on 21 metals, its reflectance near 633 nm missed the measured one by 4 percentage points in the median, but by 19 to 28 in copper, TiN and AuAl₂, and in an earlier test by 38 in VN."}, "notes": ["The spectrum is that of independent particles, without local fields or spin–orbit coupling. The free electrons' damping isn't calculated, but taken as 0.1 eV. The transitions between bands are smeared by 0.1 eV, and their lifetimes, which would smooth peaks and dips, are left out.", "A reflectance is a flat surface's at normal incidence, and the colour is that of its mirror reflection in daylight. They and ε are means over polarisations. The film is free-standing and has that mean ε, and the sunlight is AM1.5G. The sphere is far smaller than the wavelength, and a value for a range is a mean over photon energy. The dip is the lowest clear local minimum from 390 to 750 nm, and its place is only rough.", "The lowest plasmon is taken as the first energy at which ε₁ rises through zero with an ε₂ under 2, or under 5 if that zero is sharp. The strongest peak of energy loss can lie far higher.", "The remaining notes are on the crystal's structure and ground state.", "Nearly all the compounds of Fr from which the hull is built are copies of like elements' compounds, so a missing competing phase is likelier than usual.", "r²SCAN binds monovalent Cu in halides too weakly against divalent Cu and the metal, by 0.3 to 0.5 eV for each Cu atom in our tests against measurement. So it makes the real CuCl, CuBr and CuI unstable, and halides with less Cu too stable."], "caution": "The crystal's structure or ground state is in some doubt; see the notes after the results.", "structure": {"cell": {"a": 5.269, "c": 27.714}, "sites": [["Fr", "2a", 0, 0, 0], ["Fr", "4e", 0, 0, 0.1832], ["Cu", "4e", 0, 0, 0.4075], ["Br", "2b", 0, 0, 0.5], ["Br", "4e", 0, 0, 0.3166], ["Br", "8g", 0, 0.5, 0.0914]], "relaxed_in": "r²SCAN+rVV10", "starting_structure": "a guess, made by putting other elements into another crystal's structure, with its cell estimated from like compounds, by learned potentials and a fit to DFT's volumes"}, "values": {"unscreened_plasma_energy_of_free_electrons_eV": 2.02, "least_unscreened_plasma_energy_over_polarisations_eV": 0.18, "polarisation_of_plasmon_and_onset": "across c", "lowest_plasmon_eV": 1.34, "interband_onset_eV": null, "width_of_clear_window_above_plasmon_eV": 0.0, "reflectance_percent": {"450 nm": 6, "550 nm": 1, "633 nm": 9, "650 nm": 12}, "permittivity_at_633_nm": {"ε1": 0.47, "ε2": 1.1}, "dip_in_reflectance": {"wavelength_nm": 560, "reflectance_percent": 1}, "interband_ε2": {"0.5 eV": 9.2, "0.75 eV": 7.0, "1 eV": 6.8, "1.25 eV": 2.8, "1.5 eV": 1.8, "2 eV": 0.8, "3 eV": 0.15, "5 eV": 1.2}, "colour_CIELAB": {"L*": 19, "a*": 25, "b*": -18, "C*": 31}, "sunlight_absorbed_by_an_opaque_piece_percent": 76, "daylight_through_a_10_nm_film_percent": 97, "width_of_hyperbolic_range_eV": 0.22, "absorption_of_a_small_sphere_in_water_um2_per_um3": {"400 to 700 nm": 4.1, "700 to 1350 nm": 22}, "mean_interband_ε2_from_800_to_2500_nm": 5.2}, "ground_state": {"method": "r²SCAN+rVV10", "program": "dft", "energy_above_hull_meV_per_atom": 32, "magnetic_order": "none"}, "notes_on_the_results": {"notes": ["The free electrons' plasma energy is 2.02 eV (2.5 across c and 0.2 along c). The plasmon is given for light polarised across c, where the crystal conducts best. With the transitions between bands, the lowest plasmon lies at 1.34 eV, where that polarisation's ε₁ rises through zero and ε₂, with the free electrons' part, is 1.6. By axis, the lowest plasmons are: 1.34 eV across c and 1.63 eV (a zero at 0.82 eV is too damped) along c.", "Up to 8 eV, the mean ε₂ of the transitions between bands has a local peak of 0.90 at 3.7 eV. For light polarised across c, the ε₂ of the transitions between bands is already over 1 at 0.3 eV, the lowest energy that is looked at, so no onset is given. But it falls under 1 higher up. Counting only energies below 5 eV, it stays there longest from 1.99 eV, and that stretch ends at 4.69 eV. It is over 1 at the plasmon, so no clear window, in which it would stay under 1, opens there.", "At 633 nm, depending on the polarisation, it reflects 11% across c and 6% along c, a contrast of 5 points.", "Between 0.5 and 5 eV, a small sphere of it in water absorbs with its most prominent peak at 1.16 eV, where its cross-section for each volume is 30 μm² per μm³ and ε is −1.9 + 2.2i for the polarisation that absorbs most. The sphere's plasmon needs ε₁ near −3.5 and a small ε₂.", "From 0.3 eV, the lowest energy that is looked at, to 0.52 eV the crystal is hyperbolic: ε₁ is negative for one polarisation and positive for another, and in both larger in size than ε₂. The loss matters least at 0.39 eV, where ε is −36 + 20i across c and 22 + 12i along c. Its upper end is set by the positive ε₁, and just beyond it ε is 18 + 19i along c.", "The remaining notes are on the crystal's structure and ground state.", "By the formula's charges, there are holes on its Cu or its anions, which r²SCAN+rVV10 may spread too far. So the real crystal may have moments or a gap, as most other salts with such holes do in our calculations."]}, "run_times": {"this_property": ["r²SCAN+rVV10 single point with independent-particle optics (12 atoms, 144 k-points, 103 empty bands, k·p interpolation between the k-points): 81 min on 4 vCPUs (Intel Xeon)."]}}